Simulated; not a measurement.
{"formula": "FeCo3Ir4", "space_group": "I4/mmm", "property": "orbital make-up of the electronic states", "method": {"name": "r²SCAN, with Löwdin's projections of the states", "program": "our DFT code", "known_error": "In our tests on 61 crystals, our DFT code and VASP agreed within 0.05 eV on a centre and 1 point on a share nine times in ten, but another choice of orbitals often changes a share by 10 to 60% of itself, and typically moves a centre by 0.1 eV, or by 0.3 for an early metal's d and 0.7 for a metal's p."}, "notes": ["Our DFT code projects the states on free atoms' orbitals, made orthogonal by Löwdin's method, and our own script averages over energy, so counts and shares are approximate.", "A shell's centre is the mean energy of the middle 80% of its filled states, over all its element's atoms, and its marks are the means around their 10% and 90% points. Its count includes its share of the bonds, so a formally empty shell has one too.", "Energies are from the Fermi level, and states are counted down to −12 eV. A shell may have gaps between its marks, so its centre is a mean and needn't be a level. Weight in a distant band can pull a mark far out, and the centre too.", "Densities of states are of both spins, and are converged to about 5%, except beside narrow peaks and in dips. Those at the Fermi level are averaged over about 0.1 eV, so beside a steep edge they take in its tail.", "The rest of the states lies in shells that aren't named, such as most elements' outer s, or in no orbital, as between the atoms. Most metals' empty p shells aren't projected on, so their neighbours' counts and shares take in part of that weight.", "These states are calculated without spin–orbit coupling, which would split Ir 5d.", "The remaining notes are on the crystal's structure and ground state.", "r²SCAN puts the magnetic metals Cr, Fe and Co too low in energy beside many of their compounds, so one that has been made can seem unstable, most of all where that element is among its competing phases.", "r²SCAN can give a metal moments that are too large, or that the real one lacks, and can choose the wrong order."], "structure": {"cell": {"a": 3.805, "c": 14.148}, "sites": [["Fe", "2a", 0, 0, 0], ["Co", "2b", 0, 0, 0.5], ["Co", "4e", 0, 0, 0.2501], ["Ir", "8g", 0, 0.5, 0.1264]], "relaxed_in": "r²SCAN", "starting_structure": "a calculated one from the Alexandria database"}, "values": {"filled_shells": {"Fe 3d": {"electrons_per_atom": 6.5, "centre_eV": -3.48, "lower_mark_eV": -5.7, "upper_mark_eV": -0.9}, "Co 3d": {"electrons_per_atom": 7.6, "centre_eV": -2.79, "lower_mark_eV": -5.3, "upper_mark_eV": -0.6}, "Ir 5d": {"electrons_per_atom": 8.0, "centre_eV": -3.44, "lower_mark_eV": -6.0, "upper_mark_eV": -0.7}}, "states_at_the_fermi_level_per_eV_per_atom": 0.95, "mean_states_per_eV_per_atom_in_ranges_from_the_fermi_level": {"−1.5 to 0 eV": 1.27, "−0.3 to 0 eV": 1.15, "0 to 0.3 eV": 0.81, "0 to 1.5 eV": 1.05}, "shares_at_the_fermi_level_percent": {"Ir 5d": 47, "Co 3d": 38, "Fe 3d": 6, "the rest": 9}, "states_at_the_fermi_level_per_eV_per_atom_of_its_element": {"Fe 3d": 0.49, "Co 3d": 0.97, "Ir 5d": 0.89}}, "ground_state": {"method": "r²SCAN", "program": "our DFT code", "energy_above_hull_meV_per_atom": 74, "magnetic_order": "ferrimagnetic", "kind_of_order_is_decided_in_this_method": false}, "notes_on_the_results": {"notes": ["Within 1.5 eV of the Fermi level the density of states, per eV and atom and averaged over about 0.1 eV, is highest (1.45) at the lower end of that range. Within 1.5 eV of the Fermi level it is lowest (0.75) at +0.45 eV."]}, "run_times": {"this_property": ["Our DFT code, r²SCAN single point with density of states (8 atoms, 10×10×10 k-mesh, 18×18×18 k-mesh for the density of states, spin-polarised): 60 s on 16 vCPUs (AMD EPYC)."]}}